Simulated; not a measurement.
{"step": "Mo((CH3)3CN)2(NH3)* → Mo((CH3)3CN)(NH3)* + (CH3)3CN*", "face": "β-Mo₂N(001)", "about": "Part of a network of reactions for the thermal atomic layer deposition of Mo2N on itself. The slab was cut from the crystal at rev-vdW-DF2's lattice (a = 4.244, c = 7.987 Å), and is 10.3 Å thick, with its lowest 67% of atoms held and Mo and N outermost. In rev-vdW-DF2 it had the lowest surface energy of 12 endings with the film's own formula, of 8 low-index faces that aren't polar, each in its smallest cell. In rev-vdW-DF2's tests of this slab with Cl, CO and an adatom, a finer k-mesh than the energies' moved an energy of adsorption by up to 0.03 eV (1.3%), a wider cell (where the site was the same) by 0.01 eV (0.4%), and more held layers by 0.01 eV (0.6%), where the percentages are of those energies' mean size. In rev-vdW-DF2 3.5% of the bulk crystal's phonon modes are imaginary, down to 125i cm⁻¹, so it may distort, though this slab didn't. By that functional's static energies this ending would take up more N wherever the film is stable, so a lone fragment here binds to a face that would probably be partly covered. Vibrations are taken on a rigid slab, so by the reduced mass the stretch of a bond to one of its N, other than H's, can be a quarter or more too low. The film is taken to be this form of the crystal, though it may grow in another, or be amorphous.", "method": "Plane-wave PAW DFT in our DFT code. rev-vdW-DF2 made the structures and vibrations, from starts that learned potentials proposed, and r²SCAN+rVV10, optB88-vdW and RPBE are single points on those structures. optB88-vdW is close kin to rev-vdW-DF2, so their agreement shows little, and RPBE has no dispersion, so it binds large fragments too weakly. A star marks what is adsorbed. Each fragment is alone in its cell on a clean face, where a film that grows is crowded and rough. Energies are electronic, with no zero-point energy unless they say so. The slab is Mo108N54, with its lowest 108 atoms held, in a cell of 1.62 nm² by 27.5 Å, with a dipole correction. Its k-mesh is 2×2 shifted for structures and 2×2 shifted for energies, which are extrapolated from a Gaussian smearing of 0.2 eV. Each energy had a search for lower electronic states. rev-vdW-DF2's also tested for a magnet, and the other methods have spin only where it found one. Wavenumbers are with the slab held still, so by the reduced mass the stretch of a bond to one of its atoms is too low, by up to about half where that atom is much the lighter. Reactants and products are each at their lowest found, and apart, from runs that aren't among those timed here. Atoms count as bonded within 1.22 times the sum of their covalent radii plus 0.1 Å, and hollows of different stacking aren't told apart.", "search": "The learned potential PET-MAD began 18 scans and 40 guesses with the bonds half made, and refined the lowest, which it also tried at 24 other places. Another learned potential climbed from 32 copies of the lowest tops. DFT tried 3 of the lowest paths, and a lower one may exist. Moves between sites and conformers are taken to be faster than the step. One calculator jumped between all these structures, which is the likely cause of any warning on its trajectory's energy.", "known_errors": ["Against 15 barriers of small molecules on Ru, Rh, Ir and NiAl, derived from measurements (three are those of functionals that match molecular beams, one of them RPBE), the mean absolute error was 0.41 eV (46% of the mean size) in rev-vdW-DF2, 0.50 (55%) in r²SCAN+rVV10, 0.35 (39%) in optB88-vdW and 0.16 (18%) in RPBE. On average rev-vdW-DF2 put the 7 from the gas 0.56 eV (77%) too low, the 5 splittings on the surface 0.29 eV (31%) too low and the 3 recombinations 0.28 eV (22%) too high. In rev-vdW-DF2, 29 differences between them of over 0.2 eV (0.87 on average) were 58% off, and 86% had the right sign. So rev-vdW-DF2 missed our pass mark (0.2 eV and 25%, with differences under 50% off and 85% right in sign). RPBE met it. Trends between faces are barely tested. No measured case had a halogen, a precursor or a large ligand, or was on Mo or a silicide.", "In all 26 whole reactions that were checked against tabulated enthalpies (of metal halides, carbonyls and RuO₄), all four methods put the way from the gaseous precursor to the film too far uphill, by a mean 1.6 to 1.9 eV a molecule (47% to 57% of the mean size). Their spread doesn't show this error, and how it's shared among the steps is unknown.", "A random 162 steps were searched again on PET-MAD alone, about three times as hard and from another seed. In rev-vdW-DF2 its top was over 0.1 eV lower (about 14% of a typical barrier) in 24, and that much higher in 11. Only 10 of the lower ones were converged saddles that lead to the products, and those were at most 0.5 eV lower.", "As a test of the program alone, VASP made r²SCAN+rVV10 single points on the same structures for 1099 steps of smaller fragments without spin. Its barriers differed from our DFT code's by a mean 0.004 eV (0.6% of their mean size), and by at most 0.03."], "outcome": "The top is a saddle that was converged on DFT's forces, with a negative curvature along its mode. DFT relaxations from its two sides gave the structures before and after it. Those could stop at 0.05 eV/Å, so either may be a shelf and no true minimum.", "top_above_the_reactants_eV": {"rev-vdW-DF2": 1.37, "r²SCAN+rVV10": 1.42, "optB88-vdW": 1.38, "RPBE": 1.59, "range": "0.22 eV, 15% of their mean size (0.05 eV without RPBE)"}, "reaction_energy_eV": {"rev-vdW-DF2": 0.51, "r²SCAN+rVV10": 0.61, "optB88-vdW": 0.58, "RPBE": 0.77, "range": "0.26 eV, 42% of their mean size (0.10 eV without RPBE)", "signs": "agree"}, "rates": {"about": "By transition-state theory, at kT/h over the highest in free energy of the top and the two sides, with no tunnelling, diffusion or count of equivalent paths. Where two fragments meet, a constant is per site, and is to be multiplied by both coverages. The adsorbate's atoms vibrate harmonically on a rigid slab, with imaginary modes and those under 50 cm⁻¹ raised to that, which understates the entropy of what is loosely bound.", "°C": [200, 300, 400], "forward": {"rev-vdW-DF2_zero_point_change_to_the_top_eV": -0.02, "rev-vdW-DF2_prefactor_over_the_top_at_300_°C_per_s": "1.9e+12", "log10_rate_constant_per_s": {"rev-vdW-DF2": [-2.2, 0.3, 2.1], "r²SCAN+rVV10": [-2.7, -0.1, 1.8], "optB88-vdW": [-2.3, 0.3, 2.0], "RPBE": [-4.5, -1.6, 0.5], "range": [2.3, 1.9, 1.6], "range_without_RPBE": [0.5, 0.4, 0.3]}}, "backward": {"rev-vdW-DF2_zero_point_change_to_the_top_eV": -0.01, "rev-vdW-DF2_prefactor_over_the_top_at_300_°C_per_s": "1.3e+12", "log10_rate_constant_per_s": {"rev-vdW-DF2": [3.1, 4.6, 5.7], "r²SCAN+rVV10": [3.7, 5.2, 6.2], "optB88-vdW": [3.7, 5.2, 6.2], "RPBE": [3.6, 5.0, 6.1], "range": [0.6, 0.6, 0.5], "range_without_RPBE": [0.6, 0.6, 0.5]}}}, "in_rev-vdW-DF2": {"apart": {"Mo((CH3)3CN)2(NH3)*": "Mo to 4 Mo; N to 1 Mo (×2)", "Mo((CH3)3CN)(NH3)*": "Mo to 4 Mo; N to 2 Mo", "(CH3)3CN*": "N to 4 Mo"}, "along_the_path": {"before": {"eV_against_the_top_on_the_structures_mesh": -1.36, "parting_Mo1–N15_Å": 1.95, "bonded": "Mo to 4 Mo; N to 1 Mo (×2)"}, "top": {"eV_against_the_top_on_the_structures_mesh": 0.0, "parting_Mo1–N15_Å": 2.83, "bonded": "Mo to 4 Mo; H to 1 Mo; N to 2 Mo; N to 1 Mo"}, "after": {"eV_against_the_top_on_the_structures_mesh": -0.34, "parting_Mo1–N15_Å": 3.65, "bonded": "Mo to 4 Mo; H to 1 Mo (×2); N to 2 Mo; N to 1 Mo"}}, "at_the_top": {"bonds_to_the_slab_Å": {"Mo1–Mo(s)": [2.44, 2.75, 2.91, 3.07], "H9–Mo(s)": [2.09], "N15–Mo(s)": [1.97, 2.6], "N29–Mo(s)": [2.07]}, "own_bonds_Å": {"C2–C6": 1.54, "C6–C7": 1.54, "C6–C11": 1.54, "C6–N15": 1.48, "C16–C20": 1.54, "C20–C21": 1.54, "C20–C25": 1.54, "Mo1–N29": 1.89, "C20–N29": 1.47, "Mo1–N30": 2.29}, "bader_charge_e": -0.85, "bader_charges_e": {"Mo1": 0.77, "C2": 0.02, "C6": 0.37, "C7": -0.02, "C11": 0.02, "N15": -1.13, "C16": 0.02, "C20": 0.37, "C21": 0.02, "C25": 0.01, "N29": -1.1, "N30": -1.08}, "work_function_eV": {"clean": 4.16, "with_it": 3.1}, "d_band_centre_of_the_bonded_atoms_when_clean_eV": -0.33, "largest_move_of_a_slab_atom_Å": 0.21, "wavenumbers_cm-1": "121i 52 56 59 65 80 94 109 114 135 172 179 204 208 225 239 242 256 276 286 289 314 334 341 353 356 374 392 432 454 485 493 499 543 577 592 635 757 772 838 882 884 890 891 921 924 962 967 988 1000 1008 1117 1149 1152 1159 1185 1187 1191 1282 1307 1315 1321 1344 1349 1383 1395 1404 1413 1414 1419 1425 1435 1439 1445 1447 1514 1564 1587 2737 2813 2825 2872 2910 2929 2944 2949 2961 2966 2984 2997 2999 3003 3006 3011 3020 3028 3259 3371 3419", "structure_Å": "Mo1 0.00 0.00 1.63; C2 -2.75 -0.42 3.94; H3 -2.74 0.65 4.20; H4 -3.22 -0.95 4.78; H5 -1.71 -0.79 3.85; C6 -3.53 -0.65 2.63; C7 -3.67 -2.18 2.47; H8 -4.01 -2.65 3.41; H9 -4.51 -2.43 1.78; H10 -2.72 -2.65 2.18; C11 -4.93 -0.05 2.82; H12 -5.59 -0.33 1.97; H13 -4.89 1.05 2.86; H14 -5.41 -0.44 3.73; N15 -2.83 0.01 1.51; C16 3.50 -1.83 2.94; H17 4.09 -2.00 3.86; H18 4.23 -1.75 2.10; H19 2.85 -2.70 2.77; C20 2.69 -0.53 3.04; C21 3.65 0.67 3.14; H22 4.33 0.67 2.27; H23 4.26 0.60 4.06; H24 3.09 1.61 3.15; C25 1.81 -0.60 4.30; H26 2.42 -0.77 5.20; H27 1.26 0.34 4.44; H28 1.08 -1.43 4.21; N29 1.84 -0.36 1.85; N30 -0.68 1.71 2.99; H31 -0.09 2.54 2.83; H32 -1.61 1.92 2.60; H33 -0.78 1.56 4.00; Mo(s) -2.00 -0.45 -0.21; Mo(s) 2.25 -0.41 -0.17; Mo(s) 0.15 -2.44 -0.23; Mo(s) 0.20 1.59 -0.22; Mo(s) -4.09 -2.60 -0.26; Mo(s) -4.00 1.60 -0.19"}}, "notes": ["Whatever has over nine atoms other than H is in a wider cell than the rest. Each energy is taken against its own cell's clean slab."], "doubts": ["Some of these results are doubtful; see the notes after them."], "notes_on_the_results": {"doubts": ["Mo((CH3)3CN)2(NH3)* had the program's warning on its electronic state: density in vacuum.", "The top had the program's warning on its electronic state: density in vacuum."]}, "run_times": ["a search for a fragment's poses with the learned potential PET-MAD (195 atoms): 1,600 s on 16 vCPUs (AMD EPYC).", "a search for a step's saddles with the learned potential PET-MAD (195 atoms): 2,187 s on 16 vCPUs (AMD EPYC).", "rev-vdW-DF2 search for a saddle and its ends in our DFT code, with the learned potential PET-MAD choosing the steps, 2 runs (195 atoms): 803 to 5,217 s each on 16 vCPUs (AMD EPYC).", "rev-vdW-DF2 relaxation of a slab in our DFT code (162 atoms): 446 s on 16 vCPUs (Intel Xeon).", "rev-vdW-DF2 single point on a slab in our DFT code, with a search for lower electronic states, 3 runs (162 to 195 atoms): 73 to 807 s each on 16 vCPUs (AMD EPYC, Intel Xeon).", "r²SCAN+rVV10 single point on a slab in our DFT code, with a search for lower electronic states, 2 runs (162 to 195 atoms): 229 to 535 s each on 16 vCPUs (AMD EPYC, Intel Xeon).", "optB88-vdW single point on a slab in our DFT code, with a search for lower electronic states, 2 runs (162 to 195 atoms): 88 to 200 s each on 16 vCPUs (Intel Xeon).", "RPBE single point on a slab in our DFT code, with a search for lower electronic states, 2 runs (162 to 195 atoms): 68 to 360 s each on 16 vCPUs (AMD EPYC, Intel Xeon).", "searches for saddles and their ends with a learned potential, and not DFT (195 atoms): 69 s on one shared H100.", "rev-vdW-DF2 force constants of an adsorbate by finite differences in our DFT code, 6 runs (195 atoms): 1,610 to 3,040 s each on 16 vCPUs (AMD EPYC, Intel Xeon)."]}